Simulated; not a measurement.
{"formula": "BaGe4O9", "space_group": "P321", "property": "phonon spectrum", "method": {"name": "harmonic phonons by finite displacements in r²SCAN", "program": "The DFT code for the forces and phonopy 4.13 for the interpolation, with our own scripts for the force constants and sums", "known_error": "In our tests of r²SCAN on insulators without moments, the highest optical frequency at Γ, without any longitudinal shift, was typically 1.3% from the measured one (91 crystals) and the entropy at 298 K 1.2% (62), with nine in ten within about 6 and 4%, but one soft polar mode was 30% too low."}, "notes": ["The force constants are from frozen waves at 4 distinct wavevectors, on a superlattice that is at least 9 Å across.", "The LO–TO splitting is from Born charges and ε∞ found by perturbation theory with r²SCAN.", "On a superlattice under 10 Å across the displacements may be off by 5% or more, since it has few of the long waves on which they rest.", "The sums over the modes are given whether or not the crystal survives to each temperature, and leave out anharmonicity and thermal expansion.", "An instability between the calculated wavevectors could be missed, as could a weak one to a uniform strain.", "The Debye temperature is that of a Debye spectrum with the same mean frequency, and can lie far from the usual one, which rests on the sound waves.", "The dispersion's lines are in the reciprocal axes of the conventional cell, and run from Γ up to the wave that doubles the primitive cell. A point with * is interpolated, which is least sure for the lowest branches, and can make a real mode imaginary. At ζ = 0 the longitudinal modes have their shift for that direction. On a superlattice under 10 Å across, a low mode with * can be off by half or more, as one was in our test of HfVGe. Only the lowest and the highest modes are listed, and … stands for the rest.", "The remaining notes are on the crystal's structure and ground state.", "The gap in r²SCAN is typically 20 to 30% too narrow, by our tests."], "structure": {"cell": {"a": 11.649, "c": 4.755}, "sites": [["Ba", "3e", 0.332, 0, 0], ["Ge", "1a", 0, 0, 0], ["Ge", "2d", "1/3", "2/3", 0.1011], ["Ge", "3f", 0.821, 0, 0.5], ["Ge", "6g", 0.1498, 0.6625, 0.5916], ["O", "3f", 0.5179, 0, 0.5], ["O", "6g", 0.0636, 0.1519, 0.2352], ["O", "6g", 0.1115, 0.7868, 0.6916], ["O", "6g", 0.182, 0.5885, 0.8753], ["O", "6g", 0.2501, 0.5137, 0.3256]], "relaxed_in": "r²SCAN", "starting_structure": "a calculated one from the Materials Project"}, "values": {"has_imaginary_modes": false, "highest_frequency_cm-1": 921, "optical_frequencies_at_gamma_cm-1": [52, 52, 54, 74, 77, 77, 84, 89, 89, 89, 94, 107, 107, 118, 118, 121, 128, 134, 143, 143, 153, 153, 160, 160, 167, 172, 172, 173, 181, 181, 191, 191, 198, 198, 199, 203, 209, 217, 217, 220, 220, 245, 245, 250, 258, 258, 259, 285, 288, 297, 297, 306, 306, 318, 318, 337, 344, 344, 344, 349, 349, 350, 352, 352, 375, 378, 378, 389, 418, 445, 445, 476, 476, 480, 480, 497, 497, 512, 512, 517, 526, 526, 527, 532, 539, 543, 545, 545, 545, 553, 559, 559, 560, 571, 616, 616, 705, 705, 723, 730, 730, 740, 767, 769, 769, 783, 783, 800, 804, 804, 807, 808, 808, 830, 830, 844, 844, 855, 856, 865, 891, 891, 901], "frequencies_at_zone_boundary_cm-1": {"M": [38, 45, 48, 49, 55, 59, 63, 73, 78, 82, 85, 86, 93, 98, 101, 106, 108, 117, 117, 124, 127, 147, 148, 152, 155, 156, 159, 168, 170, 171, 175, 184, 186, 189, 192, 194, 197, 204, 205, 215, 222, 224, 232, 237, 238, 243, 246, 253, 255, 265, 266, 292, 300, 305, 314, 314, 316, 328, 328, 337, 339, 344, 347, 349, 350, 352, 373, 373, 374, 390, 400, 410, 446, 447, 475, 477, 479, 480, 500, 505, 506, 509, 513, 525, 533, 535, 536, 538, 539, 542, 544, 545, 553, 553, 563, 568, 603, 614, 626, 706, 710, 723, 727, 746, 756, 770, 782, 783, 786, 789, 792, 796, 805, 808, 813, 818, 822, 835, 845, 846, 860, 863, 863, 890, 900, 902], "A": [63, 63, 73, 73, 73, 85, 85, 90, 96, 97, 97, 104, 108, 117, 117, 121, 121, 131, 131, 146, 149, 149, 155, 155, 162, 165, 167, 167, 176, 176, 181, 192, 195, 195, 205, 205, 205, 209, 209, 215, 215, 217, 224, 224, 230, 230, 230, 238, 238, 247, 256, 256, 262, 270, 271, 271, 281, 284, 303, 309, 337, 337, 346, 382, 382, 389, 389, 400, 400, 412, 419, 443, 445, 445, 466, 466, 479, 479, 505, 505, 516, 517, 517, 527, 527, 532, 532, 547, 547, 549, 549, 552, 552, 556, 558, 558, 567, 582, 582, 699, 709, 709, 729, 735, 735, 747, 747, 765, 765, 779, 794, 795, 795, 806, 806, 831, 831, 845, 846, 847, 847, 877, 891, 891, 899, 921], "L": [65, 66, 68, 74, 77, 80, 84, 88, 88, 95, 106, 108, 112, 112, 116, 124, 126, 126, 136, 137, 141, 153, 158, 158, 161, 164, 168, 170, 171, 175, 189, 192, 198, 201, 203, 205, 207, 209, 209, 210, 213, 217, 221, 225, 226, 230, 231, 232, 237, 246, 247, 252, 264, 270, 273, 279, 283, 307, 313, 315, 321, 324, 335, 384, 385, 385, 393, 396, 400, 418, 427, 433, 445, 447, 468, 472, 472, 477, 506, 509, 510, 512, 514, 529, 530, 531, 533, 543, 544, 548, 550, 553, 555, 560, 564, 566, 570, 574, 578, 701, 709, 709, 731, 733, 734, 748, 748, 767, 770, 773, 778, 790, 801, 811, 824, 825, 828, 844, 846, 849, 849, 877, 881, 891, 910, 916]}, "dispersion_cm-1": {"(ζ, 0, 0)": {"ζ = 0": [0, 0, 0, 52, 53, 54, 73, 77, 77, 84, 89, 89, 90, 94, 107, 113, 118, 119, "…", 856, 865, 891, 898, 901], "ζ = 1/4*": [24, 25, 44, 51, 53, 55, 68, 73, 75, 80, 85, 90, 94, 96, 107, "…", 860, 864, 891, 899, 902], "ζ = 1/2": [38, 45, 48, 49, 55, 59, 63, 73, 78, 82, 85, 86, 93, 98, 101, "…", 863, 863, 890, 900, 902]}, "(ζ, ζ, 0)": {"ζ = 0": [0, 0, 0, 52, 53, 54, 73, 77, 77, 84, 89, 89, 90, 94, 107, 113, 118, 119, "…", 856, 865, 891, 898, 901], "ζ = 1/3*": [39, 47, 47, 54, 54, 58, 65, 65, 77, 89, 90, 90, 97, 97, 99, 107, 107, 108, 120, 120, 123, 150, 150, "…", 845, 845, 862, 862, 863, 890, 901, 901], "ζ = 1/2": [38, 45, 48, 49, 55, 59, 63, 73, 78, 82, 85, 86, 93, 98, 101, "…", 863, 863, 890, 900, 902]}, "(0, 0, ζ)": {"ζ = 0": [0, 0, 0, 52, 52, 64, 74, 77, 77, 84, 89, 89, 89, 99, 107, 107, 118, 118, 125, 128, 134, 143, 143, "…", 855, 865, 871, 891, 891, 901], "ζ = 1/4*": [50, 54, 58, 68, 68, 79, 83, 86, 90, 91, 100, 102, 106, 109, 110, "…", 877, 886, 890, 892, 912], "ζ = 1/2": [63, 63, 73, 73, 73, 85, 85, 90, 96, 97, 97, 104, 108, 117, 117, 121, 121, 131, 131, 146, 149, 149, 155, 155, "…", 847, 847, 877, 891, 891, 899, 921]}}, "density_of_states": {"bin_width_cm-1": 50, "percent_of_modes": [1, 9, 9, 10, 10, 6, 6, 5, 3, 4, 10, 5, 1, 0, 5, 5, 6, 3, 1]}, "mean_frequency_cm-1": 405, "mean_frequency_by_element_cm-1": {"Ba": 89, "Ge": 294, "O": 490}, "debye_temperature_of_the_mean_frequency_K": 778, "widest_gap_cm-1": 70, "branch_groups": [{"branches": 99, "range_cm-1": [0, 627], "kinetic_energy_percent": {"O": 57, "Ge": 34}}, {"branches": 27, "range_cm-1": [697, 921], "kinetic_energy_percent": {"O": 90, "Ge": 10}}], "zero_point_energy_meV_per_atom": 75.4, "vibrational_free_energy_meV_per_atom": {"50 K": 75, "100 K": 73, "200 K": 64, "298 K": 48, "600 K": -35, "1000 K": -199}, "vibrational_entropy_J_per_K_mol_atoms": {"50 K": 1.5, "100 K": 5.1, "200 K": 12.5, "298 K": 18.9, "600 K": 33.2, "1000 K": 45.1}, "isochoric_heat_capacity_J_per_K_mol_atoms": {"50 K": 3.1, "100 K": 7.6, "200 K": 14.0, "298 K": 17.8, "600 K": 22.5, "1000 K": 24.0}, "isochoric_specific_heat_at_298_K_J_per_g_K": 0.437, "mean_on_site_force_constant_N_per_m": {"Ba": 79, "Ge": 538, "O": 284}, "rms_displacement_along_one_axis_at_298_K_Å": {"Ba": 0.099, "Ge": 0.068, "O": 0.089}, "rms_displacement_along_one_axis_at_0_K_Å": {"Ba": 0.04, "Ge": 0.035, "O": 0.056}, "rms_displacement_by_axis_at_298_K_Å": {"Ba": {"c": 0.116, "perpendicular to c": 0.089}, "Ge": {"c": 0.065, "perpendicular to c": 0.069}, "O": {"c": 0.091, "perpendicular to c": 0.088}}}, "ground_state": {"method": "r²SCAN", "program": "dft", "energy_above_hull_meV_per_atom": 0, "magnetic_order": "none"}, "notes_on_the_results": {"notes": ["The optical frequencies at Γ are without the shift of the longitudinal modes, which takes none above the highest.", "The zone's boundary is listed only where a wave doubles the cell. The softest mode there has 71% of its kinetic energy on Ba, 19% on Ge and 10% on O, and moves the atoms mostly along c. Ba moves furthest.", "The remaining notes are on the crystal's structure and ground state.", "The crystal's relaxation began in space group P3 with 42 atoms in the primitive cell, and ended within 0.03 Å of the higher symmetry of space group P321."]}, "run_times": {"this_property": ["r²SCAN single point (42 atoms, 24 k-points): 54 s on 4 vCPUs (AMD EPYC).", "r²SCAN single point, 195 runs: from 12 s (42 atoms, 24 k-points) to 60 s (84 atoms, 12 k-points) on 16 vCPUs (AMD EPYC), summing to 1.8 h.", "r²SCAN DFPT permittivity and Born charges with their ground state (42 atoms, 20 k-points, further k-points of its own for the field's response): 2.8 min on 16 vCPUs (AMD EPYC).", "phonopy, phonon spectrum and thermal properties from given force constants (42 atoms): 13 s on 4 vCPUs (AMD EPYC).", "phonopy, phonon density of states from given force constants (42 atoms): 6 s on 4 vCPUs (AMD EPYC).", "phonopy, phonon dispersion from given force constants (42 atoms): 2 s on 4 vCPUs (AMD EPYC).", "Together these used 29 vCPU-hours."]}}